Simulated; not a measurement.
{"formula": "Sc7Rh2Te2", "space_group": "Imm2", "property": "electric field gradients and quadrupole couplings", "method": {"name": "r²SCAN", "program": "dft", "known_error": "In our tests on 74 crystals, 83 quadrupole couplings of various elements lay typically 10% from the measured ones, and within 25% four times in five, though small ones can be far off."}, "notes": ["The gradients are for atoms at rest. Vzz is the tensor's principal value of largest size. A coupling is the size of eQVzz/h, for the isotope's tabulated quadrupole moment Q (Stone, IAEA, INDC(NDS)-0833, 2021). A site's number counts its element's sites in the structure's order.", "Spin–orbit coupling is left out, which can move the gradients at and beside Te. In our tests it moved some heavy elements' by next to nothing, and Bi's in Bi₂Se₃ by over half."], "caution": "Some of these results are doubtful; see the notes after them.", "structure": {"cell": {"a": 3.734, "b": 14.591, "c": 8.899}, "sites": [["Sc", "2a", 0, 0, 0], ["Sc", "4d", 0, 0.132, 0.414], ["Sc", "4d", 0, 0.3154, 0.629], ["Sc", "4d", 0, 0.3534, 0.2667], ["Rh", "4d", 0, 0.2366, 0.9375], ["Te", "2a", 0, 0, 0.6633], ["Te", "2b", 0, 0.5, 0.7628]], "relaxed_in": "r²SCAN", "starting_structure": "a calculated one from the Alexandria database"}, "values": {"sites": {"Sc1": {"Vzz_1e21_V_per_m2": 1.72, "asymmetry": 0.14, "Vzz_axis": "along c (towards a neighbouring Te)", "isotope": "45Sc", "quadrupole_coupling_size_MHz": 9.17, "highest_NQR_line_MHz": 1.96}, "Sc2": {"Vzz_1e21_V_per_m2": 2.4, "asymmetry": 0.42, "Vzz_axis": "along c", "isotope": "45Sc", "quadrupole_coupling_size_MHz": 12.7, "highest_NQR_line_MHz": 2.68}, "Sc3": {"Vzz_1e21_V_per_m2": 2.09, "asymmetry": 0.21, "Vzz_axis": "at 66° to its shortest bond (to Rh)", "isotope": "45Sc", "quadrupole_coupling_size_MHz": 11.1, "highest_NQR_line_MHz": 2.37}, "Sc4": {"Vzz_1e21_V_per_m2": 0.76, "asymmetry": 0.21, "Vzz_axis": "at 72° to its shortest bond (to Rh)", "isotope": "45Sc", "quadrupole_coupling_size_MHz": 4.06, "highest_NQR_line_MHz": 0.866}, "Rh": {"Vzz_1e21_V_per_m2": 13.9, "asymmetry": 0.51}, "Te1": {"Vzz_1e21_V_per_m2": -9.56, "asymmetry": 0.0}, "Te2": {"Vzz_1e21_V_per_m2": -3.76, "asymmetry": 0.54}}}, "ground_state": {"method": "r²SCAN", "program": "dft", "energy_above_hull_meV_per_atom": 4, "magnetic_order": "none"}, "notes_on_the_results": {"notes": ["At Rh, Te1 and Te2, a coarser mesh of k-points may change the gradient by up to a quarter, or by 0.04 × 10²¹ V/m² where it is small."]}, "run_times": {"this_property": ["r²SCAN single point with electric field gradients, 2 runs (11 atoms): 17 s (432 k-points) and 28 s (864 k-points) on 16 vCPUs (AMD EPYC)."]}}